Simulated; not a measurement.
{"material": "amorphous SiO₂/largely crystalline HfO₂ with an oxide layer of 50% Be and 50% Nb", "family": "dipole layers between amorphous silica and largely crystalline hafnia", "design": {"dopant": "Nb", "codopant": "Be", "share": 50}, "added_cations_1e14_per_cm2": {"Be": 3.63, "Nb": 3.63}, "method": "Learned potentials made this structure. NEP89 quenched the two films, and PET-MAD relaxed them, and then, with every mass set to 25 u, melted the middle of the stack at 5000 K, held it at 3200 K for 4.5 ps, cooled it to 1400 K in 9 ps and then to 100 K, and relaxed it. r²SCAN at 500 eV (PAW, Γ point, dipole correction) then relaxed it for up to 12 steps, towards 0.12 eV/Å. Atoms tagged 0 stayed where the potentials put them, and those tagged 2 moved as one body. The undoped stacks' and crystalline oxides' values were calculated beforehand in the DFT code, with the same PAW files. A threshold shift is the vacuum step of a blank, which is the same stack with a layer of HfO₂, less this stack's.", "check_against_measurements": "This method missed its check: for six elements, differences between mean shifts were 0.32 V off, where 0.25 was allowed and predicting no change gives 0.44. That supports a large change's direction, and not its size. The other quantities are unchecked. No measured shift was compared for Be. No measured shift was compared for Nb.", "limits": "There is no silicon channel, gate metal or fixed charge, and the layer was put at the interface by hand. The potentials have no explicit long-range electrostatics. PET-MAD's energies favour large dipoles more than r²SCAN's do, so it probably exaggerates differences between layers. The slab's free faces can set its gap. The melt's height is fixed by an assumed volume for each oxide, which the added thickness mostly repeats.", "note": "This is one small glass. Its step scatters from glass to glass by 0.6 to 1.2 V, depending on the layer, so only the mean of many is a prediction. A state's shares are as the DFT code divides it among the atoms, and another division would give other shares.", "zero_of_the_shifts": "The blank only adds HfO₂ to HfO₂, which should shift nothing, yet its vacuum step lies 0.26 ± 0.05 V from that of the stack with no layer, for an unknown cause. So the zero of these shifts is unsure by about that much, and those from the blank were mostly more negative than the measured ones. This layer's mean shift is negative from the blank and positive from the stack with no layer, so the calculation doesn't show which way it moves a threshold.", "threshold_shift_of_all_cells_V": {"mean": -0.103, "standard_error": 0.074, "cells": 126, "mean_from_the_stack_with_no_layer": 0.166}, "r2SCAN": {"vacuum_step_hafnia_less_silica_eV": -2.943, "slab_gap_eV": 3.084, "highest_filled_state_shares": {"O": 0.96, "Si": 0.03, "Hf": 0.0, "Nb": 0.0, "Be": 0.01}, "lowest_empty_state_shares": {"O": 0.32, "Si": 0.0, "Hf": 0.06, "Nb": 0.61, "Be": 0.01}, "threshold_shift_V": 1.038, "largest_force_left_eV_per_angstrom": 0.101, "dopants": {"Be": {"effective_coordination_number": 3.07, "oxygen_bond_angstrom": 1.556, "share_of_its_oxygens_on_Si": 0.55, "share_of_its_oxygens_on_Hf": 0.45}, "Nb": {"effective_coordination_number": 4.68, "oxygen_bond_angstrom": 1.922, "share_of_its_oxygens_on_Si": 0.2, "share_of_its_oxygens_on_Hf": 0.7}}, "Si_O_Si_bridges": 42, "oxygens_on_one_Si": 12, "O_O_bonds": 0}, "structure_from_the_learned_potentials": {"cell_angstrom": [10.5, 10.5, 29.0], "elements": "O O O O O Si O Si O O O O Si O Si O Si O Si O O O O Si O Si Si Si O Si O O O Si O Si Si O Si Si O O Si O O Si O Si O O O O O O O Si Si O O O O Si O O O O O O Si O O Si O Hf O O O O Hf Hf O O Hf O O Hf O O Hf O Hf O O O O O Hf O Hf O O O O O O O Hf O O O Hf Hf Hf O O Hf O Hf Hf O O O Hf Hf Hf O O O O O O Hf Hf Hf O O Hf O O O O O O Hf O O O O Nb O Nb O Be Be O O Nb O O Nb O O O Be O Be", "tags": "0001011101010110011000000001011011100000001011011100110001011111101111011222212112112211212122221211222212212112211212122211112221121112111112121111111111111111111111", "positions_angstrom": [[1.98, 3.914, 8.119], [7.871, 2.614, 8.237], [5.545, 5.747, 6.741], [4.112, 7.391, 9.437], [4.013, 0.08, 6.16], [2.742, 1.826, 11.718], [2.236, 5.288, 12.32], [1.286, 1.391, 14.514], [9.98, 6.447, 5.359], [8.009, 2.495, 14.717], [4.756, 4.007, 8.508], [6.734, 0.561, 11.702], [0.583, 4.335, 8.848], [6.118, 8.465, 10.763], [3.163, 7.842, 10.689], [0.914, 9.46, 9.098], [7.845, 2.907, 6.622], [2.016, 1.96, 13.19], [2.118, 10.392, 9.685], [8.814, 4.104, 6.1], [8.344, 1.584, 5.786], [6.611, 7.559, 8.418], [1.002, 4.284, 5.705], [5.262, 9.753, 6.777], [1.362, 9.98, 6.584], [8.335, 0.04, 6.308], [10.143, 5.045, 6.199], [8.301, 0.256, 11.358], [5.351, 8.254, 6.153], [3.813, 5.71, 12.347], [9.853, 8.128, 14.933], [2.798, 0.661, 8.412], [7.996, 4.766, 13.165], [7.487, 7.892, 11.496], [3.09, 3.061, 10.698], [9.176, 7.733, 5.997], [5.084, 4.227, 6.939], [10.095, 8.07, 7.294], [2.203, 3.553, 6.531], [0.196, 9.522, 7.65], [6.27, 3.27, 6.371], [4.989, 9.603, 8.364], [5.687, 1.77, 11.813], [9.394, 0.018, 7.564], [8.762, 1.113, 10.101], [4.492, 3.722, 10.101], [2.123, 1.965, 6.226], [1.035, 5.996, 11.483], [8.514, 9.157, 11.211], [4.627, 5.023, 11.078], [6.756, 10.362, 6.648], [8.835, 9.25, 5.38], [1.655, 7.276, 10.682], [7.466, 7.775, 13.177], [10.26, 2.956, 9.021], [2.582, 0.539, 6.813], [6.294, 7.138, 6.87], [3.126, 9.442, 10.525], [7.734, 7.048, 6.19], [5.294, 8.557, 14.68], [8.312, 3.712, 10.681], [7.109, 3.615, 13.942], [4.392, 5.388, 13.768], [10.312, 6.383, 12.457], [1.701, 0.945, 10.838], [10.331, 5.324, 7.802], [5.631, 2.613, 10.438], [0.618, 4.989, 10.302], [8.768, 2.656, 9.58], [6.101, 2.813, 12.991], [3.7, 4.014, 6.122], [5.461, 8.304, 9.288], [5.382, 2.434, 20.002], [1.849, 7.433, 22.113], [5.346, 0.75, 23.641], [0.098, 1.063, 21.815], [5.345, 3.557, 23.579], [10.354, 5.041, 17.802], [8.849, 2.183, 22.108], [5.415, 1.041, 18.259], [2.015, 3.682, 16.591], [1.846, 0.75, 23.636], [3.774, 3.786, 19.501], [5.396, 10.146, 19.752], [5.35, 8.81, 23.587], [5.35, 7.434, 22.118], [3.089, 0.188, 18.731], [0.099, 5.334, 14.956], [3.599, 10.098, 23.213], [1.84, 8.058, 19.92], [0.1, 10.1, 23.211], [8.235, 6.118, 15.977], [3.598, 1.064, 21.821], [8.849, 5.998, 23.638], [5.344, 5.996, 23.641], [7.102, 8.842, 21.636], [2.011, 1.594, 17.767], [0.098, 6.316, 21.819], [8.811, 0.957, 18.195], [5.276, 7.6, 19.995], [1.847, 5.996, 23.634], [3.598, 6.317, 21.818], [1.845, 3.557, 23.574], [7.098, 6.318, 21.826], [3.888, 2.528, 17.967], [3.592, 3.586, 21.624], [0.096, 4.846, 23.203], [4.789, 0.244, 16.574], [0.098, 8.837, 21.633], [9.166, 0.846, 12.614], [10.366, 3.725, 19.439], [3.594, 4.847, 23.205], [5.347, 2.182, 22.112], [8.908, 2.385, 19.925], [6.984, 7.524, 18.13], [7.1, 10.1, 23.217], [5.492, 4.957, 19.774], [1.847, 2.182, 22.105], [7.097, 8.991, 19.495], [1.852, 8.808, 23.582], [8.847, 3.558, 23.577], [0.093, 3.588, 21.62], [4.067, 9.066, 16.017], [9.106, 6.42, 14.038], [0.025, 8.902, 19.456], [8.885, 10.155, 19.731], [7.096, 3.591, 21.626], [7.098, 1.068, 21.827], [8.85, 8.809, 23.59], [5.288, 6.087, 16.379], [4.2, 8.077, 17.773], [7.096, 4.848, 23.21], [7.1, 3.721, 19.477], [3.665, 8.971, 19.539], [7.138, 10.312, 17.956], [8.853, 0.751, 23.638], [8.699, 6.382, 18.064], [1.815, 2.9, 19.691], [6.98, 5.031, 17.844], [8.905, 7.612, 19.909], [0.093, 2.453, 14.924], [3.607, 8.84, 21.631], [9.311, 0.203, 16.322], [8.85, 7.436, 22.118], [7.478, 10.136, 14.388], [7.868, 6.428, 11.017], [10.401, 2.47, 17.769], [4.198, 1.19, 12.106], [5.224, 6.311, 18.285], [0.52, 10.441, 18.19], [0.34, 3.989, 16.166], [6.333, 4.352, 15.158], [8.067, 4.981, 11.446], [6.657, 8.805, 14.098], [2.169, 1.095, 15.845], [0.38, 0.021, 14.385], [0.214, 9.196, 16.094], [2.007, 8.811, 15.931], [3.849, 7.322, 12.06], [8.828, 0.809, 14.459], [8.749, 4.963, 19.675], [3.509, 5.512, 18.5], [10.073, 8.006, 17.625], [5.075, 5.298, 15.042], [7.144, 2.277, 18.042], [6.882, 5.35, 16.269]]}, "structure_after_r2SCAN": {"cell_angstrom": [10.5, 10.5, 29.0], "elements": "O O O O O Si O Si O O O O Si O Si O Si O Si O O O O Si O Si Si Si O Si O O O Si O Si Si O Si Si O O Si O O Si O Si O O O O O O O Si Si O O O O Si O O O O O O Si O O Si O Hf O O O O Hf Hf O O Hf O O Hf O O Hf O Hf O O O O O Hf O Hf O O O O O O O Hf O O O Hf Hf Hf O O Hf O Hf Hf O O O Hf Hf Hf O O O O O O Hf Hf Hf O O Hf O O O O O O Hf O O O O Nb O Nb O Be Be O O Nb O O Nb O O O Be O Be", "tags": "0001011101010110011000000001011011100000001011011100110001011111101111011222212112112211212122221211222212212112211212122211112221121112111112121111111111111111111111", "positions_angstrom": [[1.98, 3.914, 8.119], [7.871, 2.614, 8.237], [5.545, 5.747, 6.741], [4.167, 7.382, 9.428], [4.013, 0.08, 6.16], [2.83, 1.86, 11.64], [2.302, 5.316, 12.303], [1.485, 1.557, 14.411], [9.98, 6.447, 5.359], [8.168, 2.592, 14.662], [4.756, 4.007, 8.508], [6.812, 0.59, 11.791], [0.583, 4.335, 8.848], [6.144, 8.533, 10.745], [3.217, 7.849, 10.658], [0.914, 9.46, 9.098], [7.845, 2.907, 6.622], [2.153, 2.162, 13.093], [2.124, 10.388, 9.676], [8.814, 4.104, 6.1], [8.344, 1.584, 5.786], [6.611, 7.559, 8.418], [1.002, 4.284, 5.705], [5.262, 9.753, 6.777], [1.362, 9.98, 6.584], [8.335, 0.04, 6.308], [10.143, 5.045, 6.199], [8.356, 0.292, 11.349], [5.351, 8.254, 6.153], [3.879, 5.738, 12.33], [10.097, 8.216, 14.638], [2.798, 0.661, 8.412], [8.075, 4.814, 13.087], [7.508, 7.962, 11.46], [3.165, 3.075, 10.623], [9.176, 7.733, 5.997], [5.084, 4.227, 6.939], [10.095, 8.07, 7.294], [2.203, 3.553, 6.531], [0.196, 9.522, 7.65], [6.27, 3.27, 6.371], [4.989, 9.603, 8.364], [5.757, 1.801, 11.836], [9.394, 0.018, 7.564], [8.749, 1.139, 10.078], [4.573, 3.739, 10.091], [2.123, 1.965, 6.226], [1.124, 5.997, 11.417], [8.563, 9.199, 11.184], [4.699, 5.033, 11.079], [6.756, 10.362, 6.648], [8.835, 9.25, 5.38], [1.736, 7.245, 10.588], [7.493, 7.884, 13.149], [10.26, 2.956, 9.021], [2.582, 0.539, 6.813], [6.294, 7.138, 6.87], [3.148, 9.446, 10.508], [7.734, 7.048, 6.19], [5.358, 8.928, 14.553], [8.321, 3.749, 10.652], [7.214, 3.677, 13.901], [4.476, 5.414, 13.748], [10.377, 6.464, 12.308], [1.753, 0.954, 10.84], [10.331, 5.324, 7.802], [5.712, 2.635, 10.457], [0.67, 4.942, 10.311], [8.769, 2.68, 9.562], [6.164, 2.851, 13.018], [3.7, 4.014, 6.122], [5.484, 8.326, 9.274], [5.701, 2.811, 19.797], [2.168, 7.825, 21.907], [5.666, 1.142, 23.435], [0.418, 1.455, 21.609], [5.665, 3.949, 23.373], [10.702, 5.382, 17.598], [9.169, 2.574, 21.902], [5.764, 1.405, 18.004], [2.294, 3.874, 16.322], [2.166, 1.142, 23.43], [4.083, 4.156, 19.292], [5.693, 10.514, 19.519], [5.669, 9.202, 23.381], [5.669, 7.826, 21.912], [3.455, 0.43, 18.292], [0.224, 5.456, 14.717], [3.919, 10.49, 23.006], [2.16, 8.423, 19.729], [0.42, 10.492, 23.005], [8.473, 6.334, 15.814], [3.917, 1.456, 21.615], [9.168, 6.389, 23.432], [5.663, 6.388, 23.435], [7.422, 9.234, 21.43], [2.304, 1.928, 17.582], [0.418, 6.708, 21.613], [9.17, 1.274, 18.053], [5.588, 7.968, 19.786], [2.166, 6.388, 23.428], [3.917, 6.709, 21.612], [2.164, 3.949, 23.368], [7.417, 6.71, 21.62], [4.176, 2.87, 17.795], [3.911, 3.978, 21.418], [0.415, 5.238, 22.997], [5.229, 0.731, 16.269], [0.417, 9.229, 21.427], [9.291, 0.893, 12.555], [10.678, 4.088, 19.235], [3.914, 5.239, 22.999], [5.666, 2.574, 21.906], [9.227, 2.749, 19.75], [7.304, 7.856, 17.926], [7.419, 10.492, 23.011], [5.794, 5.333, 19.589], [2.166, 2.574, 21.899], [7.4, 9.342, 19.281], [2.171, 9.2, 23.376], [9.166, 3.95, 23.371], [0.413, 3.98, 21.414], [4.234, 9.618, 15.873], [9.163, 6.538, 13.828], [0.34, 9.267, 19.277], [9.159, 10.482, 19.585], [7.416, 3.983, 21.42], [7.418, 1.459, 21.621], [9.169, 9.201, 23.384], [5.588, 6.373, 16.18], [4.549, 8.463, 17.534], [7.416, 5.239, 23.004], [7.404, 4.064, 19.287], [3.998, 9.313, 19.303], [7.48, 10.654, 17.763], [9.172, 1.143, 23.432], [9.005, 6.7, 17.869], [2.124, 3.248, 19.497], [7.254, 5.362, 17.685], [9.214, 7.958, 19.721], [0.293, 2.583, 14.871], [3.926, 9.232, 21.425], [9.692, 0.358, 16.237], [9.169, 7.828, 21.912], [7.731, 10.198, 14.419], [7.903, 6.489, 11.038], [10.661, 2.832, 17.58], [4.266, 1.204, 12.082], [5.542, 6.661, 18.068], [0.83, 10.961, 18.3], [0.593, 4.224, 15.98], [6.51, 4.48, 15.123], [8.106, 5.022, 11.399], [6.772, 8.991, 14.04], [2.451, 1.209, 15.686], [0.606, 0.179, 14.213], [0.456, 9.289, 15.769], [2.244, 8.969, 15.764], [3.894, 7.347, 12.041], [9.022, 0.932, 14.4], [9.059, 5.317, 19.468], [3.815, 5.87, 18.282], [10.375, 8.348, 17.452], [5.255, 5.435, 14.966], [7.497, 2.628, 17.856], [7.116, 5.587, 16.111]]}, "run_times": ["melt and quench of 2 cells with the learned potential PET-MAD, 64 runs (166 atoms): 3,505 to 8,430 s each on 4 vCPUs (AMD EPYC).", "r²SCAN relaxation, 128 runs (166 atoms): 115 to 928 s each on 16 vCPUs (AMD EPYC, Intel Xeon).", "HSE06 single point, 4 runs (166 atoms): 408 to 660 s each on 16 vCPUs (AMD EPYC, Intel Xeon)."]}